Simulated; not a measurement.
{"formula": "Fe3CoPd4", "space_group": "C2/m", "property": "relaxed structure and formation energy", "method": {"name": "r²SCAN", "program": "dft", "known_error": "On magnetic metals in our tests, it missed measured formation enthalpies by 0.08 eV per atom and volumes by 2% on average. Its competing phases and elements may have used any of our builds. Put on one zero, their energies agreed within 0.13 meV per atom in nine of ten, but about one magnetic run in fifty ended in another state."}, "notes": ["A learned potential took the relaxation's first steps, and DFT finished it. No distortion of lower symmetry was looked for, except any that an order of spins or orbitals brings, so the crystal may be unstable against one.", "The hull is built from a list of measured and predicted phases of these elements, in the same method. Most of those were relaxed by a learned potential and then loosely by DFT, which in a few left the potential's cell as it was.", "In our tests the cohesive energies of 22 transition metals missed by 0.4 eV per atom on average, and a compound carries its elements' errors in proportion.", "The states at the Fermi level are averaged over about 0.1 eV.", "A label such as Fe1 counts that element's sites, in the structure's order.", "Our list of phases has no other structure of this formula, so none was compared.", "r²SCAN puts the magnetic metals Cr, Fe and Co too low in energy beside many of their compounds, so one that has been made can seem unstable, most of all where that element is among its competing phases. In our tests, the formation energies of CoSb, Co₂P, Zr₂Co, HfCo₂, FeGe, FeSi and Cr₃Si lay about 0.1 to 0.2 eV per atom above measured ones, but those of Pt's alloys with Cr or Fe (CrPt₃, FePt, FePt₃ and Fe₃Pt) lay about as far below.", "r²SCAN can give a metal moments that are too large, or that the real one lacks, and can choose the wrong order."], "structure": {"cell": {"a": 8.4, "b": 3.792, "c": 7.66, "beta": 117.17}, "sites": [["Fe", "2a", 0, 0, 0], ["Fe", "4i", 0.4991, 0, 0.2555], ["Co", "2c", 0, 0, 0.5], ["Pd", "4i", 0.2494, 0, 0.3753], ["Pd", "4i", 0.2503, 0, 0.8744]], "relaxed_in": "r²SCAN", "before_relaxation": {"source": "a calculated one from the Alexandria database", "space_group": "C2/m", "cell": {"a": 8.448, "b": 3.815, "c": 7.659, "beta": 116.98}, "sites": [["Fe", "2a", 0, 0, 0], ["Fe", "4i", 0.4985, 0, 0.2548], ["Co", "2c", 0, 0, 0.5], ["Pd", "4i", 0.2484, 0, 0.375], ["Pd", "4i", 0.251, 0, 0.8746]]}}, "values": {"formation_energy_eV_per_atom": -0.097, "energy_above_hull_meV_per_atom": 78, "cohesive_energy_eV_per_atom": 4.49, "band_gap_eV": 0.0, "states_at_fermi_level_per_eV_per_atom": 0.43, "unenhanced_sommerfeld_coefficient_mJ_per_K2_per_mol_of_atoms": 1.01, "density_g_per_cm3": 9.98, "volume_Å3_per_atom": 13.57, "magnetic_order": "ferromagnetic", "kind_of_order_is_decided_in_this_method": true, "net_moment_μB_per_formula_unit": 12.94, "dimensions_of_bonding": 3, "is_polar": false, "nearest_neighbours_Å": {"Fe–Pd": 2.65, "Fe–Co": 2.66}, "neighbours": {"Fe1": "8 Pd (4 at 2.66, 2 at 2.67 and 2 at 2.68 Å) and 4 Fe at 2.73 Å [cuboctahedron]", "Fe2": "8 Pd (2 at 2.65, 4 at 2.66 and 2 at 2.71 Å), 2 Co at 2.66 Å and 2 Fe at 2.73 Å [cuboctahedron]", "Co": "4 Fe at 2.66 Å and 8 Pd at 2.67 Å [cuboctahedron]", "Pd1": "5 Fe (2 at 2.65, 2 at 2.66 and 1 at 2.67 Å), 3 Co at 2.67 Å and 4 Pd at 2.69 Å [cuboctahedron]", "Pd2": "7 Fe (4 at 2.66, 1 at 2.68 and 2 at 2.71 Å), 1 Co at 2.67 Å and 4 Pd (2 at 2.69 and 2 at 2.70 Å) [cuboctahedron]"}, "shortest_distances_of_other_pairs_Å": {"Co–Co": 3.79}, "lowest_mixture_of_other_formulas": [{"formula": "FePd2", "space_group": "I4/mmm", "share_of_atoms": 0.75, "formation_energy_eV_per_atom": -0.161, "structure_is_from": "Alexandria"}, {"formula": "FeCo", "space_group": "Pm-3m", "share_of_atoms": 0.25, "formation_energy_eV_per_atom": -0.219, "structure_is_from": "the Materials Project"}], "energy_above_that_mixture_meV_per_atom": 78}, "notes_on_the_results": {"notes": ["The formation energy is relative to ferromagnetic bcc Fe, ferromagnetic fcc Co (lower in r²SCAN than its usual form) and fcc Pd (ferromagnetic in r²SCAN, unlike the real metal; the moments lower that metal by about 10 meV per Pd atom)."]}, "run_times": {"relaxation_and_ground_state": ["The learned potential PET-OMat, first guess at the structure, which DFT may not use (8 atoms): 12 s on 4 vCPUs (Intel Xeon).", "r²SCAN single point, 3 runs (8 atoms): from 13 s (100 k-points, spin-polarised) to 20 s (336 k-points, spin-polarised, light settings) on 4 vCPUs (AMD EPYC), summing to 46 s.", "r²SCAN single point, 19 runs (spin-polarised): from 8 s (8 atoms, 375 k-points, light settings) to 84 s (32 atoms, 84 k-points, light settings) on 16 vCPUs (AMD EPYC), summing to 9.3 min.", "r²SCAN relaxation, 4 runs (spin-polarised): from 30 s (16 atoms, 192 k-points, 6 steps) to 2.9 min (16 atoms, 200 k-points, 9 steps) on 16 vCPUs (AMD EPYC), summing to 4.4 min.", "r²SCAN single point with band energies, 2 runs (8 atoms, 882 k-points, bands at 294 k-points, spin-polarised): 33 s each on 16 vCPUs (AMD EPYC).", "Together these used 4.0 vCPU-hours."]}}